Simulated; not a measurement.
{"formula": "ZrAuB", "space_group": "Cmcm", "property": "orbital make-up of the electronic states", "method": {"name": "r²SCAN, with Löwdin's projections of the states", "program": "our DFT code", "known_error": "In our tests on 61 crystals, our DFT code and VASP agreed within 0.05 eV on a centre and 1 point on a share nine times in ten, but another choice of orbitals often changes a share by 10 to 60% of itself, and typically moves a centre by 0.1 eV, or by 0.3 for an early metal's d and 0.7 for a metal's p."}, "notes": ["Our DFT code projects the states on free atoms' orbitals, made orthogonal by Löwdin's method, and our own script averages over energy, so counts and shares are approximate.", "A shell's centre is the mean energy of the middle 80% of its filled states, over all its element's atoms, and its marks are the means around their 10% and 90% points. Its count includes its share of the bonds, so a formally empty shell has one too.", "Energies are from the Fermi level, and states are counted down to −12 eV, or −17 for Zr 4d and B 2p. A shell may have gaps between its marks, so its centre is a mean and needn't be a level. Weight in a distant band can pull a mark far out, and the centre too.", "Densities of states are of both spins, and are converged to about 5%, except beside narrow peaks and in dips. Those at the Fermi level are averaged over about 0.1 eV, so beside a steep edge they take in its tail.", "The rest of the states lies in shells that aren't named, such as most elements' outer s, or in no orbital, as between the atoms. Most metals' empty p shells aren't projected on, so their neighbours' counts and shares take in part of that weight.", "These states are calculated without spin–orbit coupling, which would split Au 5d."], "structure": {"cell": {"a": 3.607, "b": 14.801, "c": 3.242}, "sites": [["Zr", "4c", 0, 0.0901, 0.25], ["Au", "4c", 0, 0.3006, 0.25], ["B", "4c", 0, 0.4727, 0.25]], "relaxed_in": "r²SCAN", "starting_structure": "a calculated one from the Alexandria database"}, "values": {"filled_shells": {"Zr 4d": {"electrons_per_atom": 3.0, "centre_eV": -2.89, "lower_mark_eV": -7.3, "upper_mark_eV": -0.5}, "Au 5d": {"electrons_per_atom": 9.6, "centre_eV": -5.16, "lower_mark_eV": -6.6, "upper_mark_eV": -3.4}, "B 2p": {"electrons_per_atom": 2.6, "centre_eV": -3.95, "lower_mark_eV": -8.0, "upper_mark_eV": -1.3}}, "states_at_the_fermi_level_per_eV_per_atom": 0.25, "mean_states_per_eV_per_atom_in_ranges_from_the_fermi_level": {"−1.5 to 0 eV": 0.4, "−0.3 to 0 eV": 0.3, "0 to 0.3 eV": 0.24, "0 to 1.5 eV": 0.28}, "shares_at_the_fermi_level_percent": {"Zr 4d": 65, "B 2p": 10, "Au 5d": 8, "the rest": 17}, "states_at_the_fermi_level_per_eV_per_atom_of_its_element": {"Zr 4d": 0.5, "Au 5d": 0.06, "B 2p": 0.075}}, "ground_state": {"method": "r²SCAN", "program": "our DFT code", "energy_above_hull_meV_per_atom": 75, "magnetic_order": "none"}, "notes_on_the_results": {"notes": ["Within 1.5 eV of the Fermi level the density of states, per eV and atom and averaged over about 0.1 eV, is highest (0.54) at the lower end of that range. Within 1.5 eV of the Fermi level it is lowest (0.18) at +0.35 eV."]}, "run_times": {"this_property": ["Our DFT code, r²SCAN single point with density of states (6 atoms, 1,100 k-points, 7,220-point k-mesh for the density of states): 23 s on 16 vCPUs (AMD EPYC)."]}}